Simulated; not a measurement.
{"step": "AlH3I* → AlH2I* + H*", "face": "θ-CuAl₂(101)", "about": "Part of a network of reactions for the thermal atomic layer deposition of CuAl2 on itself. The slab was cut from the crystal at rev-vdW-DF2's lattice (a = 6.044, c = 4.870 Å), and is 6.3 Å thick, with its lowest 42% of atoms held and Al and Cu outermost. In rev-vdW-DF2 its surface energy is 20% above that of the lowest face that was tried, (001), at chemical potentials midway between those of the film's equilibria with its two neighbouring solids. In rev-vdW-DF2's tests of this slab with Cl, CO and an adatom, a finer k-mesh than the energies' moved an energy of adsorption by up to 0.03 eV (2.5%), a wider cell (where the site was the same) by 0.01 eV (1.1%), and more held layers by 0.11 eV (10.4%), where the percentages are of those energies' mean size. By rev-vdW-DF2's static energies this ending would take up more Al even at the film's Al-poor limit, so a lone fragment here binds to a face that would probably be partly covered. The film is taken to be this form of the crystal, though it may grow in another, or be amorphous.", "method": "Plane-wave PAW DFT in our DFT code. rev-vdW-DF2 made the structures and vibrations, from starts that learned potentials proposed, and r²SCAN+rVV10, optB88-vdW and RPBE are single points on those structures. optB88-vdW is close kin to rev-vdW-DF2, so their agreement shows little, and RPBE has no dispersion, so it binds large fragments too weakly. A star marks what is adsorbed. Each fragment is alone in its cell on a clean face, where a film that grows is crowded and rough. Energies are electronic, with no zero-point energy unless they say so. The slab is Al48Cu24, with its lowest 30 atoms held, in a cell of 1.41 nm² by 22.5 Å, with a dipole correction. Its k-mesh is 2×2 shifted for structures and 3×3 shifted for energies, which are extrapolated from a Gaussian smearing of 0.2 eV. Each energy had a search for lower electronic states. rev-vdW-DF2's also tested for a magnet, and the other methods have spin only where it found one. Wavenumbers are with the slab held still, so by the reduced mass the stretch of a bond to one of its atoms is too low, by up to about half where that atom is much the lighter. Reactants and products are each at their lowest found, and apart, from runs that aren't among those timed here. Atoms count as bonded within 1.22 times the sum of their covalent radii plus 0.1 Å, and hollows of different stacking aren't told apart.", "search": "The learned potential PET-MAD began 18 scans and 40 guesses with the bonds half made, and refined the lowest, which it also tried at 24 other places. Another learned potential climbed from 32 copies of the lowest tops. DFT tried 3 of the lowest paths, and a lower one may exist. Moves between sites and conformers are taken to be faster than the step. One calculator jumped between all these structures, which is the likely cause of any warning on its trajectory's energy.", "known_errors": ["Against 15 barriers of small molecules on Ru, Rh, Ir and NiAl, derived from measurements (three are those of functionals that match molecular beams, one of them RPBE), the mean absolute error was 0.41 eV (46% of the mean size) in rev-vdW-DF2, 0.50 (55%) in r²SCAN+rVV10, 0.35 (39%) in optB88-vdW and 0.16 (18%) in RPBE. On average rev-vdW-DF2 put the 7 from the gas 0.56 eV (77%) too low, the 5 splittings on the surface 0.29 eV (31%) too low and the 3 recombinations 0.28 eV (22%) too high. In rev-vdW-DF2, 29 differences between them of over 0.2 eV (0.87 on average) were 58% off, and 86% had the right sign. So rev-vdW-DF2 missed our pass mark (0.2 eV and 25%, with differences under 50% off and 85% right in sign). RPBE met it. Trends between faces are barely tested. No measured case had a halogen, a precursor or a large ligand, or was on Mo or a silicide.", "In all 26 whole reactions that were checked against tabulated enthalpies (of metal halides, carbonyls and RuO₄), all four methods put the way from the gaseous precursor to the film too far uphill, by a mean 1.6 to 1.9 eV a molecule (47% to 57% of the mean size). Their spread doesn't show this error, and how it's shared among the steps is unknown.", "A random 162 steps were searched again on PET-MAD alone, about three times as hard and from another seed. In rev-vdW-DF2 its top was over 0.1 eV lower (about 14% of a typical barrier) in 24, and that much higher in 11. Only 10 of the lower ones were converged saddles that lead to the products, and those were at most 0.5 eV lower.", "As a test of the program alone, VASP made r²SCAN+rVV10 single points on the same structures for 1099 steps of smaller fragments without spin. Its barriers differed from our DFT code's by a mean 0.004 eV (0.6% of their mean size), and by at most 0.03."], "outcome": "In DFT a rough band between a minimum of the reactants and one of the products showed no saddle above both, so the top is the highest minimum on it.", "top_above_the_reactants_eV": {"rev-vdW-DF2": 0.11, "r²SCAN+rVV10": 0.17, "optB88-vdW": 0.11, "RPBE": 0.12, "range": "0.06 eV, 47% of their mean size (0.06 eV without RPBE)"}, "reaction_energy_eV": {"rev-vdW-DF2": -0.29, "r²SCAN+rVV10": -0.34, "optB88-vdW": -0.29, "RPBE": -0.45, "range": "0.16 eV, 47% of their mean size (0.05 eV without RPBE)", "signs": "agree"}, "rates": {"about": "By transition-state theory, at kT/h over the highest in free energy of the top and the two sides, with no tunnelling, diffusion or count of equivalent paths. Where two fragments meet, a constant is per site, and is to be multiplied by both coverages. The adsorbate's atoms vibrate harmonically on a rigid slab, with imaginary modes and those under 50 cm⁻¹ raised to that, which understates the entropy of what is loosely bound.", "°C": [200, 300, 400], "forward": {"rev-vdW-DF2_zero_point_change_to_the_top_eV": 0.0, "rev-vdW-DF2_prefactor_over_the_top_at_300_°C_per_s": "1.2e+13", "log10_rate_constant_per_s": {"rev-vdW-DF2": [11.8, 12.1, 12.3], "r²SCAN+rVV10": [11.2, 11.6, 11.9], "optB88-vdW": [11.9, 12.1, 12.4], "RPBE": [11.7, 12.0, 12.3], "range": [0.7, 0.5, 0.5], "range_without_RPBE": [0.7, 0.5, 0.5]}}, "backward": {"rev-vdW-DF2_zero_point_change_to_the_top_eV": -0.03, "rev-vdW-DF2_prefactor_over_the_top_at_300_°C_per_s": "3.1e+13", "log10_rate_constant_per_s": {"rev-vdW-DF2": [9.4, 10.2, 10.8], "r²SCAN+rVV10": [8.3, 9.3, 10.0], "optB88-vdW": [9.4, 10.2, 10.8], "RPBE": [7.6, 8.7, 9.5], "range": [1.8, 1.5, 1.3], "range_without_RPBE": [1.1, 0.9, 0.8]}}}, "in_rev-vdW-DF2": {"apart": {"AlH3I*": "Al to 1 Al and 1 Cu; H to 1 Al and 1 Cu; H to 1 Al; I to 1 Al", "AlH2I*": "Al to 2 Al and 1 Cu; H to 1 Al (×2)", "H*": "H to 1 Al and 1 Cu"}, "along_the_path": {"before": {"eV_against_the_top_on_the_structures_mesh": -0.01, "parting_Al1–H4_Å": 1.97, "bonded": "Al to 1 Al and 1 Cu; H to 1 Al; H to 1 Al and 1 Cu; I to 1 Al"}, "top": {"eV_against_the_top_on_the_structures_mesh": 0.0, "parting_Al1–H4_Å": 2.35, "bonded": "Al to 1 Al and 1 Cu; H to 1 Al; H to 1 Al and 1 Cu; I to 1 Al"}, "after": {"eV_against_the_top_on_the_structures_mesh": 0.0, "parting_Al1–H4_Å": 2.35, "bonded": "Al to 1 Al and 1 Cu; H to 1 Al; H to 1 Al and 1 Cu; I to 1 Al"}}, "at_the_top": {"bonds_to_the_slab_Å": {"Al1–Cu(s)": [2.48], "Al1–Al(s)": [2.83], "H3–Al(s)": [1.81], "H4–Cu(s)": [1.7], "H4–Al(s)": [1.81], "I5–Al(s)": [2.73]}, "own_bonds_Å": {"Al1–H2": 1.59, "Al1–H3": 1.72, "Al1–I5": 2.8}, "bader_charge_e": -0.91, "bader_charges_e": {"Al1": 1.86, "H2": -0.69, "H3": -0.81, "H4": -0.6, "I5": -0.68}, "work_function_eV": {"clean": 4.6, "with_it": 4.69}, "d_band_centre_of_the_bonded_atoms_when_clean_eV": -3.3, "largest_move_of_a_slab_atom_Å": 0.43, "wavenumbers_cm-1": "19 37 69 150 164 225 392 456 517 625 851 878 1154 1450 1864", "structure_Å": "Al1 0.00 0.00 1.61; H2 0.35 -0.86 2.90; H3 -1.68 0.05 1.27; H4 -0.53 -2.08 0.67; I5 0.20 2.60 2.65; Al(s) 0.32 -1.45 -0.80; Cu(s) 1.28 0.82 -0.35; Al(s) -2.83 -0.55 0.01; Cu(s) -1.68 -2.94 -0.24; Al(s) -0.10 3.05 -0.03"}}, "notes": ["Another path has a saddle in rev-vdW-DF2, at +0.11 eV from this top."], "run_times": ["a search for a fragment's poses with the learned potential PET-MAD (77 atoms): 180 s on 16 vCPUs (AMD EPYC).", "a search for a step's saddles with the learned potential PET-MAD (77 atoms): 1,042 s on 16 vCPUs (Intel Xeon).", "rev-vdW-DF2 search for a saddle and its ends in our DFT code, with the learned potential PET-MAD choosing the steps, 2 runs (77 atoms): 200 to 617 s each on 16 vCPUs (AMD EPYC).", "rev-vdW-DF2 relaxation of a slab in our DFT code (72 atoms): 53 s on 16 vCPUs (Intel Xeon).", "rev-vdW-DF2 single point on a slab in our DFT code, with a search for lower electronic states, 3 runs (72 to 77 atoms): 18 to 276 s each on 16 vCPUs (AMD EPYC, Intel Xeon).", "r²SCAN+rVV10 single point on a slab in our DFT code, with a search for lower electronic states, 2 runs (72 to 77 atoms): 152 to 200 s each on 16 vCPUs (Intel Xeon).", "optB88-vdW single point on a slab in our DFT code, with a search for lower electronic states, 2 runs (72 to 77 atoms): 28 to 42 s each on 16 vCPUs (AMD EPYC, Intel Xeon).", "RPBE single point on a slab in our DFT code, with a search for lower electronic states, 2 runs (72 to 77 atoms): 21 to 31 s each on 16 vCPUs (AMD EPYC).", "searches for saddles and their ends with a learned potential, and not DFT (77 atoms): 20 s on one shared H100.", "rev-vdW-DF2 force constants of an adsorbate by finite differences in our DFT code (77 atoms): 265 s on 16 vCPUs (AMD EPYC)."]}